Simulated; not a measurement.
{"formula": "TlNdAg2S3", "space_group": "Pnma", "property": "refractive index and optical absorption", "method": {"name": "r²SCAN by independent particles, moved to HSE06's gap, without excitons, local fields, phonons or spin–orbit coupling", "program": "our DFT code", "known_error": "We have no test with 4f electrons held in the core, and in our tests on 54 other crystals with direct gaps over 1.2 eV, it missed the refractive index measured below the gap by 3% on average."}, "notes": ["If p, d or f levels of Tl form a band edge, spin–orbit coupling mixes them, which can shrink the spread between polarisations. The 4f electrons of Nd are held in the core, so every transition from or to them is missing, and the real crystal can absorb light below these onsets.", "The onsets share the error of HSE06's gap. In our tests on 80 compounds of Cu or Ag, HSE06 missed the measured gap by 0.35 eV on average, and was usually too narrow.", "The remaining notes are on the crystal's structure and ground state.", "Nd is calculated as trivalent, with its 4f electrons held in the core, so their moment and levels are left out. Its PAW file is pslibrary's, regenerated with an added f projector that was set by agreement with VASP.", "r²SCAN puts Cu's and Ag's filled d levels too high, so such a compound's gap is typically 0.6 to 1.1 eV too narrow, and can close.", "The ground state's values with spin–orbit coupling are our DFT code's without it, plus the changes that VASP finds in r²SCAN, since our DFT code can't add it with our PAW files that hold 4f electrons in the core."], "caution": "Some of these results are doubtful; see the notes after them.", "values": {"refractive_index_at_long_wavelengths": 2.7, "electronic_permittivity": 7.3, "refractive_index_at_589_nm": 2.99, "refractive_index_at_589_nm_by_polarisation": {"along a": 2.98, "along b": 3.04, "along c": 2.96}, "birefringence_at_long_wavelengths": 0.003, "birefringence_at_589_nm": 0.073, "abbe_number": null, "onset_of_direct_absorption_at_1_per_μm_eV": 2.38, "onset_above_band_gap_eV": 0.02, "onset_of_direct_absorption_at_10_per_μm_eV": 3.11, "direct_absorption_at_589_nm_per_μm": 0, "efficiency_of_an_ideal_solar_cell_0.5_μm_thick_by_direct_absorption_percent": 14.7}, "structure": {"cell": {"a": 13.887, "b": 4.188, "c": 11.47}, "sites": [["Tl", "4c", 0.2305, 0.25, 0.0443], ["Ag", "4c", 0.1733, 0.25, 0.7743], ["Ag", "4c", 0.4629, 0.25, 0.5885], ["Nd", "4c", 0.0208, 0.25, 0.3365], ["S", "4c", 0.0985, 0.25, 0.5683], ["S", "4c", 0.3551, 0.25, 0.7671], ["S", "4c", 0.4109, 0.25, 0.3733]], "relaxed_in": "r²SCAN", "starting_structure": "a measured one from the Crystallography Open Database"}, "ground_state": {"method": "r²SCAN", "program": "our DFT code", "energy_above_hull_meV_per_atom": 0, "magnetic_order_without_4f_moments": "none"}, "notes_on_the_results": {"notes": ["Every transition is moved up by 0.58 eV, which makes the least direct gap 2.35 eV, as in HSE06. That is also its band gap.", "The transition across r²SCAN's least direct gap, at Γ, is allowed: its Kane energy 2|p|²/m is 1.49 eV, as a mean over polarisations (0.00 along a, 4.5 along b and 0.00 along c).", "Some polarisation reaches 1 per μm at 2.35 eV, and at 2.53 eV all of them do, a spread of 0.17 eV. By axis, it is first reached at 2.43 eV along a, 2.35 eV along b and 2.53 eV along c.", "Up to 9 eV, the mean ε₂, smoothed by 0.1 eV, has a peak of 11 at 4.2 eV.", "The mean index rises by 0.3656 from 656 to 486 nm, for an Abbe number of 5.5, which doesn't count, since the crystal absorbs at or near those wavelengths.", "Sunlight (AM1.5G) offers 8.1 mA/cm² above the band gap of 2.35 eV, of which a film 500 nm thick on a mirror, with no reflection at its front, absorbs 7.8. With only the radiative loss of a perfect absorber with that gap, a film's efficiency would be 14.7%.", "Spin–orbit coupling, which is left out, narrows the least direct gap by an estimated 0.07 eV, and may move the onsets by as much."]}, "run_times": {"this_property": ["Our DFT code, HSE06 single point with band energies (28 atoms, 12 k-points, bands at 3 k-points): 4.5 min on 32 vCPUs (AMD EPYC).", "Our DFT code, r²SCAN single point with independent-particle optics (28 atoms, 32 k-points, 303 bands, k·p interpolation between the k-points): 3.3 min on 4 vCPUs (AMD EPYC).", "Our DFT code, r²SCAN single point with independent-particle optics (28 atoms, 32 k-points, 1 k-point for the optics, 68 empty bands): 68 s on 4 vCPUs (AMD EPYC).", "Together these used 2.7 vCPU-hours."]}}